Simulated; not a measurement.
{"formula": "Rb2ZrF6", "space_group": "P-3m1", "property": "relaxed structure and ground state", "method": {"name": "r²SCAN+D3", "program": "dft", "in_general": "The crystal is relaxed with density functional theory in a plane-wave PAW code, using r²SCAN+D3, with spin. That is r²SCAN, a meta-GGA functional, with the D3(BJ) correction for dispersion forces. DFT starts from a learned potential's guess (PET-MAD or PET-OMat) where that lies near the starting structure, and from the starting structure too where the guess goes far. A few collinear magnetic orders are tried wherever a moment survives, and the relaxation keeps the starting symmetry unless such an order lowers it. All this is at 0 K, for perfectly ordered crystals, without zero-point energy, spin–orbit coupling or a Hubbard U. D3 adds an attraction between pairs of atoms, whose strength goes by their elements and their numbers of neighbours. It is used with Becke–Johnson damping and without its three-body term. D4 has one, but its pair terms differ too, since they depend on charges and have other fitted numbers. In the binding between layers, chains or molecules, that difference outweighed the triples in about half of 38 crystals that we compared. For some elements the pairs' strength can change abruptly with the number of neighbours, which put steps of up to 75 meV per atom in the energies of their measured crystals as we scaled the cells. Such steps turned up with Cr, Mn, Fe, Co, Ni, Ge, Mo, Tc, Ru, Pd, In, Sn, W, Re, Tl and Pb, though seldom with some of them."}, "structure": {"cell": {"a": 6.087, "c": 4.728}, "sites": [["Rb", "2d", "1/3", "2/3", 0.2994], ["Zr", "1a", 0, 0, 0], ["F", "6i", 0.1601, 0.8399, 0.7677]], "relaxed_in": "r²SCAN+D3", "starting_structure": "a measured one from the Crystallography Open Database", "before_relaxation": {"space_group": "P-3m1", "cell": {"a": 6.16, "c": 4.82}, "sites": [["Rb", "2d", "1/3", "2/3", 0.309], ["Zr", "1a", 0, 0, 0], ["F", "6i", 0.167, 0.833, 0.794]]}}, "values": {"volume_Å3_per_atom": 16.86, "density_g_per_cm3": 4.12, "formation_energy_eV_per_atom": -3.699, "band_gap_eV": 7.61, "least_direct_gap_eV": 7.61, "magnetic_order": "none"}, "measured": ["Measured at an unlisted temperature: a = 6.160 Å and c = 4.820 Å (Bode and Teufer, Zeitschrift für anorganische und allgemeine Chemie 283, 18, 1956; COD 1534286). The relaxed volume is 4.2% smaller. In the measured cell, the relaxed fractional coordinates put every atom within 0.15 Å of its measured place."], "notes_on_the_results": {"notes": ["Relaxed Rb₂ZrF₆: space group P-3m1, 9 atoms in the primitive cell, 16.86 Å³ per atom, 4.12 g/cm³", "Neighbours: Rb has 12 F (3 at 2.87, 6 at 3.06 and 3 at 3.11 Å) [RbF₁₂ anticuboctahedron]. Zr has 6 F at 2.01 Å [ZrF₆ octahedron, angles 87 to 93°]. F has 1 Zr at 2.01 Å and 4 Rb (1 at 2.87, 2 at 3.06 and 1 at 3.11 Å). The shortest Rb–Zr distance is 3.79 Å and Rb–Rb 3.99 Å.", "Formation energy: −3.699 eV per atom, from bcc Rb (space group Im-3m), ω-Zr (space group P6/mmm; r²SCAN+D3 puts this form 16 meV per atom lower than hcp Zr) and F₂ molecules.", "Magnetism: no moments survive from a start with parallel spins.", "Band gap (r²SCAN+D3): 7.61 eV, direct, at Γ. The valence bands are as high at a point near k = (0, 0.27, 0.33), to within 0.01 eV. Here k is in the reciprocal axes of the conventional cell."]}, "run_times": {"this_calculation": ["r²SCAN+D3 single point, 2 runs (9 atoms): 7 s (252 k-points) and 11 s (80 k-points, spin-polarised) on 4 vCPUs (Intel Xeon).", "r²SCAN+D3 relaxation (9 atoms, 80 k-points, 5 steps): 8 s on 4 vCPUs (AMD EPYC).", "r²SCAN+D3 single point with band energies, 2 runs (9 atoms, 80 k-points): 4 s (bands at 15 k-points) and 8 s (bands at 69 k-points) on 4 vCPUs (Intel Xeon).", "s-dftd3, D3 dispersion energies at several volumes (9 atoms): 1 s on 4 vCPUs (AMD EPYC).", "Together these used 2.6 vCPU-minutes."]}}